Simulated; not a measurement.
{"property": "hyperfine couplings of a paramagnetic defect, as ESR and ENDOR would see them", "host": "α-Al₂O₃", "formula": "Al2O3", "defect": "Re on a site of Al", "symbol": "Re_Al", "charge": 2, "spin_S": "1", "method": "Every coupling is calculated by DFT, and not measured, in the plane-wave PAW program VASP 6.6.1 (a patched build), with the tensors as in Szász, Hornos, Marsman and Gali (Phys. Rev. B 88, 075202). Each is under its method's name: the screened hybrid HSE06; DD-PBE0, an unscreened hybrid with a share of 1/ε∞ = 0.322 of exact exchange (with ε∞ from r²SCAN in our DFT code); the meta-GGA r²SCAN; or the GGA PBEsol. With less exact exchange a trapped carrier tends to spread further. The cell has 190 sites, on r²SCAN's lattice from our DFT code, with the Γ point alone, a cutoff of 400 eV and the PAW files Al_GW, O and Re_pv. The starting structure and the spin came from an earlier search over sites, shapes and spins, in r²SCAN and HSE06 in our DFT code. HSE06 relaxed it at that spin, aiming at forces under 0.05 eV/Å. Each method was then made self-consistent at that one structure and spin, from HSE06's orbitals. The contact term includes VASP's perturbative term for the core's polarisation at O and Re, which VASP finds with a GGA's potential in every method. It leaves out the frozen core's polarisation at Al. No quadrupole coupling is given for Re, as the field gradient there depends too much on the PAW file or on spin–orbit coupling. No zero-field splitting is given, since this method can't give one for spins on heavier atoms or on separate anions. The calculation is scalar-relativistic, with no spin–orbit coupling, and so has no g shift and no orbital term. It has no vibrations either. Nuclear spins, moments and abundances are from EasySpin's table, after Stone (IAEA INDC(NDS)-0658 and 0650).", "lab_check": "For transition-metal guests' own nuclei, the method missed its check against 28 measured couplings: HSE06's median error in a coupling's size was 39%, with 8 within 30%. DD-PBE0's was 39%, r²SCAN's 51% and PBEsol's 48%. Even the 16 d³ and d⁵ ions of V to Fe, which have little orbital moment, were all too small in size in HSE06, by 30 to 57%. The 5 d⁷ and d⁸ ions of Co, Ni and Cu, whose orbital term is left out, were all too large, by 15 to 216%. For nuclei other than transition-metal guests' own, the method passed its check against 73 measured couplings of 45 centres: HSE06's median error in a coupling's size was 7%, with 65 within 30%. DD-PBE0's was 7%, r²SCAN's 10% and PBEsol's 19%. HSE06's median error in 16 measured quadrupole couplings' sizes was 8%, and 58 of 71 centres had the point group of their source's model. Signs weren't checked, and many of the measured values were read from abstracts or from others' tables. Another 8 measured centres have no finished calculation.", "known_error": "In tests in HSE06 on a few centres, the largest coupling of the atom with the most spin changed by up to 7% in a cell twice as large (5 centres, in SiC, AlN, Si₃N₄ and HfO₂), by up to 3% with a higher cutoff and finer grids (9 centres), and by under 1% when relaxed further (10). In the first two of those tests, weaker couplings changed by up to 11% and 6%. All of those were at the Γ point. For five more centres in smaller cells of InGaZnO₄, In₂O₃ and ZnO, three of them at a mean-value point, the higher cutoff and finer grids changed none by over 4%. In narrower gaps the spin reaches further, and the errors are larger: for Se⁺ in Si, in PBEsol, 512 sites on a mesh changed the nearest Si's coupling by about 20%, and a weaker one by over a factor of two. Each PAW file was tested on a few small radicals or free ions, against all-electron X2C in PySCF in the same functional, with the coupling's operator by our own code. Each isotope below has VASP's error in a for the worst test with s-like spin, and for the worst with pure p or d spin, whose a comes from polarisation alone, where there was such a test. Those errors are percentages of the all-electron HSE06 value, and a positive one lies on the side away from zero. With p or d spin, much of r²SCAN's and PBEsol's difference from HSE06 in a is this error in the core's treatment, so b and the atoms' spins compare the functionals more fairly. The field gradients weren't tested in that way. Quadrupole couplings of B, Zn, Ga, Ge and In may be somewhat off. Searching 47 defects again, with three times the random moves, found a state that was over 0.1 eV lower at 5 of their 154 stable charges (3%), all in oxides.", "definitions": "Couplings are for H = S·A·I, with the state's whole spin S, and include the sign of the isotope's magnetic moment. The isotropic part a is the contact term. The axial part b is half of the dipolar principal value of largest size, so an axial tensor has a + 2b along its axis and a − b across it. At g = 2, 28.0 MHz splits a line by 1 mT. Vzz is the electric field gradient's principal value of largest size, and η is |Vxx − Vyy|/|Vzz|. In the methods other than HSE06, b and Vzz are from the principal values whose axes lie nearest to HSE06's. An atom's spin is the net spin, in electrons, of all the space that is nearer to it than to any other atom, so a vacancy's is shared among its neighbours. The parts by angular momentum are those within its PAW sphere, which misses much of a diffuse orbital and can take in some of a neighbour's. Places are in Å from the defect's middle. They and the axes are in the Cartesian frame of the primitive cell below. A small v is a vacancy.", "notes": ["Spin lies in the d shell of Re. Except in high-spin d⁵ and octahedral d³, the missing orbital term can change its couplings by up to a factor of three, or even their sign.", "No a is given for Re. ", "Re's b may be too large, through its PAW file.", "The quadrupole coupling of Al may be somewhat too small, through its PAW file."], "structure_in_HSE06": {"in_words": "One Re lies on a 6-fold site of Al, with 6 O at 1.88 to 2.00 Å.", "atoms_as_element_x_y_z_spin": ["Re 0.00 0.00 0.00 1.46", "O -0.79 -1.45 -0.90 0.08", "O 1.66 0.09 -0.92 0.09", "O -0.93 1.44 -0.92 0.13", "O -1.48 0.05 1.30 0.04", "O 0.76 1.29 1.31 0.05", "O 0.73 -1.31 1.33 0.08"]}, "spin_on_all_atoms_by_element": {"HSE06": {"Al": 0.04, "O": 0.49, "Re": 1.46}, "DD-PBE0": {"Al": 0.04, "O": 0.47, "Re": 1.48}, "r²SCAN": {"Al": 0.05, "O": 0.52, "Re": 1.43}, "PBEsol": {"Al": 0.06, "O": 0.58, "Re": 1.36}}, "isotopes": {"¹⁸⁷Re": {"I": "5/2", "γ/2π_MHz/T": 9.817, "Q_barn": 2.07, "natural_abundance_percent": 62.6, "tests_on_radicals": {"with pure d spin": {"all_electron_a_in_HSE06_MHz": -1908, "VASP's_error_percent": {"HSE06": -3, "r²SCAN": 2, "PBEsol": 18}}}}, "¹⁷O": {"I": "5/2", "γ/2π_MHz/T": -5.774, "Q_barn": -0.0256, "natural_abundance_percent": 0.038, "tests_on_radicals": {"with s-like spin": {"all_electron_a_in_HSE06_MHz": -275, "VASP's_error_percent": {"HSE06": 3, "r²SCAN": 15, "PBEsol": 6}}, "with pure p spin": {"all_electron_a_in_HSE06_MHz": -58.8, "VASP's_error_percent": {"HSE06": 5, "r²SCAN": 69, "PBEsol": 19}}, "VASP's_error_in_b_in_HSE06_percent": 2}}, "²⁷Al": {"I": "5/2", "γ/2π_MHz/T": 11.103, "Q_barn": 0.1466, "natural_abundance_percent": 100.0, "tests_on_radicals": {"with s-like spin": {"all_electron_a_in_HSE06_MHz": 640, "VASP's_error_percent": {"HSE06": -1, "r²SCAN": -5, "PBEsol": 0}}, "with pure p spin": {"all_electron_a_in_HSE06_MHz": -118, "VASP's_error_percent": {"HSE06": 4, "r²SCAN": 11, "PBEsol": -4}}, "VASP's_error_in_b_in_HSE06_percent": 0}}}, "about_the_shells": "No symmetry was imposed on the runs. The approximate point group has those of the crystal's operations that keep the nearby atoms within 0.07 Å (0.2 Å in a flexible network, if its bonds match), and the main spins and their couplings within 15%, in HSE06 or on a mesh if one was run. Spins and tensors are averaged over it, since the supercell and its k-point often have less symmetry than the defect. Where they split like nuclei by more than that, the group found is too low. A shell is the nuclei of one element that lie about as far from the defect's middle and whose principal values match within about 5% of the largest, by symmetry or by chance. Its values are their mean, and its place, neighbours and axis are those of one of them. Only the defect's own atoms, those with the most spin and the most strongly coupled are given, and none that lies nearly as close to the defect's image in the next cell. The values are for one frozen structure, whose spin can be gathered on fewer atoms than ESR finds. A real centre that hops or tunnels between like distortions shows their average, and one on another of the host's sites may differ.", "approximate_point_group": "C1", "shells": [{"nucleus": "¹⁸⁷Re", "count": 1, "role": "the defect's own and the one with the most spin in HSE06", "place_Å": "0.00 0.00 0.00", "neighbours": "6 O at 1.88 to 2.00 Å", "spin_on_each_atom": {"HSE06": 1.463, "DD-PBE0": 1.483, "r²SCAN": 1.432, "PBEsol": 1.356}, "spin_in_its_sphere_in_HSE06": {"s": 0.014, "p": 0.015, "d": 1.53}, "axial_b_MHz": {"HSE06": 112, "DD-PBE0": 114, "r²SCAN": 98.2, "PBEsol": 103}, "axis_of_b_in_HSE06": "-0.51 0.83 -0.23"}, {"nucleus": "¹⁷O", "count": 1, "place_Å": "1.66 0.09 -0.92", "from_the_nearest_atom_with_the_most_spin_Å": 1.9, "neighbours": "1 Re at 1.90 Å and 3 Al at 1.90 to 2.11 Å", "spin_on_each_atom": {"HSE06": 0.089, "DD-PBE0": 0.086, "r²SCAN": 0.094, "PBEsol": 0.105}, "spin_in_its_sphere_in_HSE06": {"p": 0.044}, "isotropic_a_MHz": {"HSE06": -0.98, "DD-PBE0": -1.32, "r²SCAN": -5.23, "PBEsol": 0.51}, "core's_part_of_a_in_HSE06_MHz": 4.21, "axial_b_MHz": {"HSE06": -6.36, "DD-PBE0": -6.34, "r²SCAN": -6.16, "PBEsol": -6.2}, "principal_values_in_HSE06_MHz": [-13.7, 5.78, 4.99], "axis_of_b_in_HSE06": "-0.28 0.85 -0.44", "quadrupole_coupling_eQVzz/h_MHz": {"HSE06": 3.02, "DD-PBE0": 3.08, "r²SCAN": 2.86, "PBEsol": 2.59}, "η_in_HSE06": 0.9}, {"nucleus": "¹⁷O", "count": 1, "place_Å": "-0.79 -1.45 -0.90", "from_the_nearest_atom_with_the_most_spin_Å": 1.88, "neighbours": "1 Re at 1.88 Å and 3 Al at 1.89 to 2.12 Å", "spin_on_each_atom": {"HSE06": 0.08, "DD-PBE0": 0.077, "r²SCAN": 0.085, "PBEsol": 0.096}, "spin_in_its_sphere_in_HSE06": {"p": 0.035}, "isotropic_a_MHz": {"HSE06": -0.68, "DD-PBE0": -0.92, "r²SCAN": -4.86, "PBEsol": 0.47}, "core's_part_of_a_in_HSE06_MHz": 3.44, "axial_b_MHz": {"HSE06": -6.11, "DD-PBE0": -6.12, "r²SCAN": -5.91, "PBEsol": -5.79}, "principal_values_in_HSE06_MHz": [-12.9, 6.06, 4.8], "axis_of_b_in_HSE06": "0.70 -0.56 0.44", "quadrupole_coupling_eQVzz/h_MHz": {"HSE06": -2.37, "DD-PBE0": -2.42, "r²SCAN": -2.32, "PBEsol": -2.09}, "η_in_HSE06": 0.31}, {"nucleus": "²⁷Al", "count": 1, "place_Å": "-2.47 -1.35 -1.78", "from_the_nearest_atom_with_the_most_spin_Å": 3.33, "neighbours": "6 O at 1.84 to 1.96 Å", "spin_on_each_atom": {"HSE06": 0.006, "DD-PBE0": 0.006, "r²SCAN": 0.007, "PBEsol": 0.008}, "spin_in_its_sphere_in_HSE06": {"s": 0.002, "p": 0.003, "d": 0.002}, "isotropic_a_MHz": {"HSE06": 8.89, "DD-PBE0": 8.44, "r²SCAN": 9.87, "PBEsol": 11.4}, "axial_b_MHz": {"HSE06": 1.11, "DD-PBE0": 1.09, "r²SCAN": 1.14, "PBEsol": 1.21}, "principal_values_in_HSE06_MHz": [11.1, 7.88, 7.68], "axis_of_b_in_HSE06": "0.84 0.16 0.52", "quadrupole_coupling_eQVzz/h_MHz": {"HSE06": -1.93, "DD-PBE0": -1.96, "r²SCAN": -1.81, "PBEsol": -1.78}, "η_in_HSE06": 0.31}, {"nucleus": "²⁷Al", "count": 1, "place_Å": "-2.47 1.45 0.43", "from_the_nearest_atom_with_the_most_spin_Å": 2.9, "neighbours": "6 O at 1.81 to 2.05 Å", "spin_on_each_atom": {"HSE06": 0.004, "DD-PBE0": 0.003, "r²SCAN": 0.004, "PBEsol": 0.006}, "spin_in_its_sphere_in_HSE06": {"s": 0.002, "p": 0.001}, "isotropic_a_MHz": {"HSE06": 8.72, "DD-PBE0": 8.24, "r²SCAN": 9.18, "PBEsol": 11.1}, "axial_b_MHz": {"HSE06": 0.96, "DD-PBE0": 0.95, "r²SCAN": 0.94, "PBEsol": 1.0}, "principal_values_in_HSE06_MHz": [10.6, 7.85, 7.67], "axis_of_b_in_HSE06": "0.86 -0.50 -0.13", "quadrupole_coupling_eQVzz/h_MHz": {"HSE06": -3.66, "DD-PBE0": -3.7, "r²SCAN": -3.5, "PBEsol": -3.52}, "η_in_HSE06": 0.24}, {"nucleus": "¹⁷O", "count": 1, "place_Å": "-0.93 1.44 -0.93", "from_the_nearest_atom_with_the_most_spin_Å": 1.95, "neighbours": "3 Al at 1.88 to 2.05 Å and 1 Re at 1.95 Å", "spin_on_each_atom": {"HSE06": 0.129, "DD-PBE0": 0.126, "r²SCAN": 0.132, "PBEsol": 0.14}, "spin_in_its_sphere_in_HSE06": {"s": 0.001, "p": 0.075}, "isotropic_a_MHz": {"HSE06": -3.22, "DD-PBE0": -3.75, "r²SCAN": -8.79, "PBEsol": -0.68}, "core's_part_of_a_in_HSE06_MHz": 6.78, "axial_b_MHz": {"HSE06": 5.32, "DD-PBE0": 5.31, "r²SCAN": 4.84, "PBEsol": 5.07}, "principal_values_in_HSE06_MHz": [-10.1, 7.42, -7.0], "axis_of_b_in_HSE06": "-0.56 0.77 -0.31", "quadrupole_coupling_eQVzz/h_MHz": {"HSE06": -3.05, "DD-PBE0": -3.12, "r²SCAN": -2.93, "PBEsol": -2.62}, "η_in_HSE06": 0.73}, {"nucleus": "¹⁷O", "count": 1, "place_Å": "0.76 1.29 1.31", "from_the_nearest_atom_with_the_most_spin_Å": 1.99, "neighbours": "3 Al at 1.91 to 2.10 Å and 1 Re at 1.99 Å", "spin_on_each_atom": {"HSE06": 0.05, "DD-PBE0": 0.048, "r²SCAN": 0.054, "PBEsol": 0.06}, "spin_in_its_sphere_in_HSE06": {"p": 0.022}, "isotropic_a_MHz": {"HSE06": -1.84, "DD-PBE0": -1.96, "r²SCAN": -4.64, "PBEsol": -1.04}, "core's_part_of_a_in_HSE06_MHz": 2.06, "axial_b_MHz": {"HSE06": -3.69, "DD-PBE0": -3.66, "r²SCAN": -3.54, "PBEsol": -3.7}, "principal_values_in_HSE06_MHz": [-9.23, 2.23, 1.47], "axis_of_b_in_HSE06": "-0.51 0.83 -0.23", "quadrupole_coupling_eQVzz/h_MHz": {"HSE06": 3.38, "DD-PBE0": 3.42, "r²SCAN": 3.22, "PBEsol": 3.06}, "η_in_HSE06": 0.4}, {"nucleus": "²⁷Al", "count": 1, "place_Å": "0.03 2.82 -1.77", "from_the_nearest_atom_with_the_most_spin_Å": 3.33, "neighbours": "6 O at 1.84 to 1.96 Å", "spin_on_each_atom": {"HSE06": 0.005, "DD-PBE0": 0.005, "r²SCAN": 0.005, "PBEsol": 0.006}, "spin_in_its_sphere_in_HSE06": {"s": 0.002, "p": 0.002, "d": 0.001}, "isotropic_a_MHz": {"HSE06": 6.96, "DD-PBE0": 6.57, "r²SCAN": 7.62, "PBEsol": 9.05}, "axial_b_MHz": {"HSE06": 1.01, "DD-PBE0": 0.99, "r²SCAN": 1.02, "PBEsol": 1.08}, "principal_values_in_HSE06_MHz": [8.98, 6.03, 5.87], "axis_of_b_in_HSE06": "0.29 0.79 -0.53", "quadrupole_coupling_eQVzz/h_MHz": {"HSE06": -1.62, "DD-PBE0": -1.65, "r²SCAN": -1.54, "PBEsol": -1.53}, "η_in_HSE06": 0.71}], "agreement_between_methods": {"about": "Each is against HSE06. The overlap is 1 − Σ|s − s′|/Σ(|s| + |s′|) over all atoms, and is 1 where their spins are the same. The counts and the mean are over the shells above that have a principal value of 5 MHz or more in HSE06, and the mean is of the changes' sizes, in the principal value whose axis lies nearest to that of HSE06's largest.", "DD-PBE0": {"overlap_of_the_atoms'_spins": 0.99, "shells_with_the_same_sign_of_a": "7 of 7", "same_strongest_shell": true, "mean_change_in_the_largest_principal_value_percent": 3}, "r²SCAN": {"overlap_of_the_atoms'_spins": 0.98, "shells_with_the_same_sign_of_a": "7 of 7", "same_strongest_shell": true, "mean_change_in_the_largest_principal_value_percent": 22}, "PBEsol": {"overlap_of_the_atoms'_spins": 0.95, "shells_with_the_same_sign_of_a": "5 of 7", "same_strongest_shell": false, "mean_change_in_the_largest_principal_value_percent": 20}}, "host_crystal": {"space_group": "R-3c", "primitive_cell_Å": ["-4.7596 0.0000 0.0000", "2.3798 -4.1219 0.0000", "-2.3798 1.3740 4.3321"], "supercell_matrix": [[-2, -3, -1], [0, 2, -1], [3, 0, -1]], "nearest_image_Å": 12.7}, "run_times": ["a rough start in PBEsol or PBEsol+U, an HSE06 relaxation, and the couplings in HSE06 and then in the three other methods, in VASP (190 atoms): 7,030 s on 16 vCPUs (AMD EPYC)."]}